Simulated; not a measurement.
{"material": "amorphous In₅₀Sn₂₉Al₂₁ oxide", "nominal_atomic_percent": {"Al": 7.94, "In": 18.9, "O": 62.19, "Sn": 10.96}, "how_its_cells_were_made": "The learned potential PET-MAD-S 1.6 cooled 6 melts of about 100 atoms (starting temperature 3400 to 4200 K) at 75 to 250 K/ps, with its pressure corrected to DFT's, to 45% of their starting temperature, and then to 300 K in a few ps. VASP, in r²SCAN+rVV10 without spin, then relaxed each glass's atoms and volume at 0 K. Springs kept the hot anions from pairing. So fast a quench leaves more disorder than a real glass has, and the composition may really crystallise or unmix.", "cell": "Number 6 of 6. One cell's values scatter about the glass's.", "atoms_in_the_cell": {"Al": 8, "In": 20, "O": 64, "Sn": 11}, "structure": {"method": "A learned potential's quench, last relaxed in r²SCAN+rVV10 by our DFT code.", "cubic_cell_side_angstrom": 10.912, "positions_angstrom": {"Al": [[10.43, 9.03, 3.88], [2.62, 0.1, 10.15], [3.66, 4.31, 6.71], [5.03, 1.85, 9.21], [1.6, 7.73, 10.26], [2.34, 5.5, 1.72], [3.35, 7.16, 7.15], [1.48, 5.33, 8.1]], "In": [[0.45, 9.33, 7.76], [9.87, 1.95, 8.99], [8.17, 6.16, 4.17], [9.31, 6.32, 9.19], [6.77, 3.26, 3.37], [6.9, 0.56, 0.53], [8.63, 3.53, 0.54], [4.93, 0.41, 3.52], [1.93, 1.99, 7.7], [7.54, 9.12, 2.8], [6.36, 6.1, 1.41], [4.58, 3.42, 0.76], [5.87, 8.22, 9.16], [2.53, 10.03, 5.43], [10.23, 9.57, 0.03], [8.79, 8.09, 6.35], [5.62, 8.74, 5.96], [1.11, 6.53, 5.01], [10.81, 3.79, 3.26], [10.26, 0.78, 5.76]], "O": [[1.88, 8.28, 6.45], [2.47, 3.92, 8.26], [2.78, 0.99, 3.93], [5.17, 1.5, 0.02], [10.2, 9.6, 5.92], [8.7, 5.65, 0.12], [6.64, 4.05, 1.2], [6.06, 10.34, 2.13], [1.01, 1.4, 9.61], [8.18, 1.82, 10.2], [10.91, 4.7, 5.11], [10.57, 1.7, 3.95], [2.52, 7.23, 0.76], [1.3, 9.51, 9.81], [0.54, 5.36, 1.64], [9.1, 10.26, 3.72], [7.16, 9.08, 7.38], [7.31, 8.19, 4.75], [1.07, 9.86, 3.93], [0.2, 10.91, 1.42], [4.09, 4.57, 4.9], [10.43, 2.56, 1.5], [3.74, 9.71, 10.62], [2.28, 5.71, 6.53], [10.59, 2.51, 7.08], [10.46, 3.65, 10.1], [5.25, 7.68, 2.68], [5.27, 3.62, 9.57], [2.89, 2.75, 6.03], [4.2, 7.35, 5.44], [8.41, 0.88, 6.8], [3.44, 9.76, 2.57], [2.56, 4.13, 0.33], [4.42, 8.48, 7.76], [10.43, 8.4, 2.15], [2.04, 6.86, 8.81], [6.21, 1.16, 8.07], [2.39, 6.43, 3.39], [1.94, 3.68, 2.84], [8.01, 7.23, 2.15], [3.47, 1.07, 8.88], [6.22, 1.65, 4.7], [7.14, 6.45, 8.83], [4.19, 5.28, 1.92], [10.72, 7.46, 10.61], [9.69, 10.63, 9.01], [6.33, 5.34, 3.64], [10.15, 7.4, 4.56], [9.78, 8.02, 8.15], [10.63, 5.29, 7.91], [2.43, 1.18, 0.79], [7.89, 1.93, 2.13], [5.39, 3.49, 6.92], [9.09, 4.9, 2.73], [6.86, 9.9, 9.95], [5.45, 7.4, 0.07], [1.28, 0.19, 6.79], [8.39, 5.98, 6.22], [8.61, 10.34, 1.11], [4.5, 5.74, 7.61], [4.73, 2.5, 2.76], [7.96, 3.7, 7.85], [4.54, 10.34, 5.32], [8.21, 3.34, 5.17]], "Sn": [[4.4, 6.21, 3.82], [4.12, 8.48, 1.19], [3.23, 2.96, 4.09], [9.51, 4.27, 6.51], [7.73, 10.72, 8.38], [6.94, 2.28, 6.45], [9.92, 6.56, 1.51], [9.55, 0.84, 2.41], [6.17, 4.82, 8.25], [1.11, 2.8, 0.21], [1.9, 0.04, 2.4]]}}, "density": {"method": "The volume that VASP's r²SCAN+rVV10 gave after the learned potential's quench.", "known_error": "It was 4% from the measured density (root mean square) in 45 oxide glasses and dense films.", "g_per_cm3": 6.19}, "thermal_conductivity": {"method": "Calculated by the harmonic theory of Allen and Feldman, in r²SCAN+rVV10 without spin, by our plane-wave PAW DFT code. That relaxed the cell's atoms again at its volume, to 0.003 eV/Å, and found its force constants by perturbation theory, at 500 eV and Γ. They were interpolated to 4×4×4 wavevectors, with the long-ranged forces of the Born charges. A mode's diffusivity sums its couplings to the others by the heat flux, and we gave that sum's delta function a Gaussian's standard deviation of 1.1 meV, which is four spacings of the lower half of the modes. The modes have Bose–Einstein statistics, and the structure is frozen at every temperature. Anharmonicity, the long free paths of sound waves, any electrons' heat and a film's interfaces are left out.", "known_error": "It usually reads low, and it failed its check on films. For about 55 bulk oxide glasses at room temperature, it gave a median 0.8 of the measured value, and 0.65 to 1.1 for eight in ten. About a quarter of those were measured as diffusivities, which we multiplied by our own heat capacities. For 19 oxide and nitride films the median was 0.8 too, but that range was 0.5 to 1.6, and it predicted the changes between one laboratory's films no better than assuming none. In–Zn and In–Ga–Zn oxides read 0.45 to 0.75, and no oxide of Hf or Zr could be checked. Other temperatures are nearly unchecked, and the cold values can be much lower still, as Si₃N₄'s was at 100 K.", "at_300_k_w_per_m_k": 0.8, "along_x_y_and_z_at_300_k_w_per_m_k": [0.769, 0.813, 0.818], "by_temperature_w_per_m_k": {"100 K": 0.426, "150 K": 0.572, "200 K": 0.676, "250 K": 0.749, "300 K": 0.8, "400 K": 0.863, "500 K": 0.898, "600 K": 0.918}}, "dielectric_response": {"method": "Perturbation theory in r²SCAN+rVV10 by our DFT code, on a shifted 2×2×2 mesh, with the ions' part from the harmonic modes at Γ. One soft mode can dominate that part in a cell.", "known_error": "These weren't themselves checked against measurements. In 356 oxide cells both constants were a median 2% above those of a method in VASP, whose static constant erred by about 25% against measured oxides. That one was 1.6 to 1.8 times too high for five of nine films with much La or Zr, and only 0.4 to 0.6 of the four highest measured constants, those of Nb₂O₅, SrTa₂O₆, LaLuO₃ and a bismuth borate.", "electronic_dielectric_constant": 4.04, "static_dielectric_constant": 13.3, "mean_born_charges_e": {"Al": 2.99, "In": 3.29, "O": -2.07, "Sn": 3.89}}, "notes_on_the_results": {"remarks": ["1 of the 6 melts showed Bragg peaks at first, and ended amorphous only when cooled again, faster."]}, "run_times": ["r²SCAN+rVV10 relaxation, perturbation theory with a field and Allen–Feldman sums in our DFT code (103 atoms): 737 s on 16 vCPUs (AMD EPYC)."]}